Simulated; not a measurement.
{"formula": "La2Pt3InSn4", "space_group": "P-4m2", "property": "optical response and colour of a metal", "method": {"name": "r²SCAN", "program": "dft", "known_error": "In our tests on 21 metals, its reflectance near 633 nm missed the measured one by 4 percentage points in the median, but by 19 to 28 in copper, TiN and AuAl₂, and in an earlier test by 38 in VN."}, "notes": ["The spectrum is that of independent particles, without local fields or spin–orbit coupling. The free electrons' damping isn't calculated, but taken as 0.1 eV. The transitions between bands are smeared by 0.1 eV, and their lifetimes, which would smooth peaks and dips, are left out.", "A reflectance is a flat surface's at normal incidence, and the colour is that of its mirror reflection in daylight. They and ε are means over polarisations. The film is free-standing and has that mean ε, and the sunlight is AM1.5G. The sphere is far smaller than the wavelength, and a value for a range is a mean over photon energy.", "r²SCAN misplaces the f levels of La, so the transitions from or to them are unreliable.", "The lowest plasmon is taken as the first energy at which ε₁ rises through zero with an ε₂ under 2, or under 5 if that zero is sharp. The strongest peak of energy loss can lie far higher. Over 8 eV ε₁ often grazes zero, so the plasmon can be many eV wide, and another zero could have counted. Its energy hasn't been tested against measurement."], "structure": {"cell": {"a": 4.564, "c": 11.299}, "sites": [["La", "2g", 0, 0.5, 0.2564], ["Pt", "1a", 0, 0, 0], ["Pt", "2g", 0, 0.5, 0.6245], ["In", "1b", 0.5, 0.5, 0], ["Sn", "1c", 0.5, 0.5, 0.5], ["Sn", "1d", 0, 0, 0.5], ["Sn", "2g", 0, 0.5, 0.8547]], "relaxed_in": "r²SCAN", "starting_structure": "a calculated one from the Alexandria database"}, "values": {"unscreened_plasma_energy_of_free_electrons_eV": 4.27, "least_unscreened_plasma_energy_over_polarisations_eV": 2.84, "polarisation_of_plasmon_and_onset": "across c", "lowest_plasmon_eV": 13.03, "interband_onset_eV": null, "reflectance_percent": {"450 nm": 50, "550 nm": 53, "633 nm": 49, "650 nm": 49}, "permittivity_at_633_nm": {"ε1": 4.2, "ε2": 18}, "interband_ε2": {"0.5 eV": 46, "0.75 eV": 25, "1 eV": 18, "1.25 eV": 20, "1.5 eV": 19, "2 eV": 18, "3 eV": 13, "5 eV": 7.9}, "colour_CIELAB": {"L*": 77, "a*": -2, "b*": 1, "C*": 3}, "sunlight_absorbed_by_an_opaque_piece_percent": 45, "daylight_through_a_10_nm_film_percent": 24, "width_of_hyperbolic_range_eV": 0.0, "absorption_of_a_small_sphere_in_water_um2_per_um3": {"400 to 700 nm": 15, "700 to 1350 nm": 6.9}, "mean_interband_ε2_from_800_to_2500_nm": 23}, "ground_state": {"method": "r²SCAN", "program": "dft", "energy_above_hull_meV_per_atom": 61, "magnetic_order": "none"}, "notes_on_the_results": {"notes": ["The free electrons' plasma energy is 4.27 eV (4.8 across c and 2.8 along c). The plasmon is given for light polarised across c, where the crystal conducts best. That polarisation's ε₁ first rises through zero at 1.42 eV, but with an ε₂ of 19 that is too damped to count as a plasmon. The lowest zero that is sharp, or has little loss, is the plasmon at 13.03 eV.", "For light polarised across c, the ε₂ of the transitions between bands is already over 1 at 0.3 eV, the lowest energy that is looked at, so no onset is given. A clear window, in which it stays under 1 just above the plasmon, is looked for only where the plasmon lies under 5 eV.", "The absorption of a small sphere of it in water has no strong, clear peak between 0.5 and 5 eV, but rises to 59 μm² per μm³ by 5 eV. The sphere's plasmon needs ε₁ near −3.5 and a small ε₂.", "From 2.24 eV to 2.70 eV, ε₁ is negative for one polarisation and positive for another, and that is the widest of several such stretches. But to count as hyperbolic it has to be larger in size than ε₂ in both, and no such range is 0.05 eV wide. Within that stretch it comes nearest at 2.58 eV, where ε is −1.4 + 16i across c and 1.5 + 17i along c."]}, "run_times": {"this_property": ["r²SCAN single point with independent-particle optics (10 atoms, 256 k-points, 128-point k-mesh for the optics, 179 bands, k·p interpolation between the k-points): 2.2 min on 4 vCPUs (AMD EPYC)."]}}